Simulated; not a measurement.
{"formula": "BaIrIn6", "space_group": "P4/mmm", "property": "electric field gradients and quadrupole couplings", "method": {"name": "r²SCAN", "program": "dft", "known_error": "In our tests on 74 crystals, 83 quadrupole couplings of various elements lay typically 10% from the measured ones, and within 25% four times in five, though small ones can be far off."}, "notes": ["Spin–orbit coupling is left out, which can move the gradients at and beside Ir and In. In our tests it moved some heavy elements' by next to nothing, and Bi's in Bi₂Se₃ by over half."], "caution": "Some of these results are doubtful; see the notes after them.", "values": {"sites": null}, "structure": {"cell": {"a": 4.713, "c": 9.451}, "sites": [["Ba", "1a", 0, 0, 0], ["Ir", "1b", 0, 0, 0.5], ["In", "2h", 0.5, 0.5, 0.1493], ["In", "4i", 0, 0.5, 0.3424]], "relaxed_in": "r²SCAN", "starting_structure": "a calculated one from the Alexandria database"}, "ground_state": {"method": "r²SCAN", "program": "dft", "energy_above_hull_meV_per_atom": 29, "magnetic_order": "none"}, "notes_on_the_results": {"notes": ["The gradients are for atoms at rest. Vzz is the tensor's principal value of largest size, in 10²¹ V/m², and η its asymmetry. C_Q is the size of eQVzz/h, for ¹⁹¹Ir, which has spin 3/2 and Q = +816 mb (Stone, IAEA, INDC(NDS)-0833, 2021). A site's number counts its element's sites in the structure's order. None is given as a value, since a gradient at Ir didn't settle.", "The gradient at Ir didn't settle, since its Vzz of about +0.83 changes by 0.37 on a coarser mesh of k-points.", "Vzz at other sites: Ba +6.67, In1 −3.09, In2 +13.5.", "At another element's site that isn't called unsure, a coarser mesh of k-points may change the gradient by up to a quarter, or by 0.04 × 10²¹ V/m² where it is small."]}, "run_times": {"this_property": ["r²SCAN single point with electric field gradients (8 atoms, 1,960 k-points, 800 eV cutoff): 42 s on 16 vCPUs (AMD EPYC).", "r²SCAN single point with electric field gradients (8 atoms, 968 k-points, 800 eV cutoff): 82 s on 4 vCPUs (AMD EPYC).", "Together these used 17 vCPU-minutes."]}}